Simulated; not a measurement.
{"formula": "CsNaPtBr6", "space_group": "P312", "property": "band gap", "method": {"name": "HSE06, without phonons or spin–orbit coupling, but for the values that name the coupling", "program": "dft", "known_error": "In our tests on nine compounds of Pd, Pt or Ir without moments, none an oxide, fluoride or chloride, HSE06 missed the measured gap by 0.3 eV on average, either way."}, "notes": ["HSE06's band edges were sought on its k-mesh, at points where the ground state's bands lie at or near their edges, and where its own levels pointed to a narrower gap. So a place that symmetry doesn't fix is usually taken from those bands, and is only rough.", "The change that spin–orbit coupling makes to the gap is from HSE06 made self-consistent with it.", "Coordinates of k are in the reciprocal axes of the conventional cell."], "structure": {"cell": {"a": 7.036, "c": 7.825}, "sites": [["Cs", "1a", 0, 0, 0], ["Na", "1d", "1/3", "2/3", 0.5], ["Pt", "1f", "2/3", "1/3", 0.5], ["Br", "6l", 0.3835, 0.0438, 0.6855]], "relaxed_in": "r²SCAN+rVV10", "starting_structure": "a calculated one from the Alexandria database"}, "values": {"band_gap_eV": 2.93, "gap_type": "direct", "valence_top_at": "near k = (0.67, −0.33, 0.09)", "conduction_bottom_at": "near k = (0.67, −0.33, 0.09)", "least_direct_gap_eV": 2.93, "band_gap_with_spin_orbit_eV": 2.85, "least_direct_gap_with_spin_orbit_eV": 2.85}, "ground_state": {"method": "r²SCAN+rVV10", "program": "dft", "energy_above_hull_meV_per_atom": 105, "band_gap_eV": 2.05, "band_gap_with_spin_orbit_eV": 1.93, "magnetic_order": "none"}, "notes_on_the_results": {"notes": ["The valence bands are as high at M, to within 0.01 eV."]}, "run_times": {"this_property": ["HSE06 single point with band energies, 2 runs (9 atoms): 9 s (12 k-points, bands at 1 k-point) and 62 s (48 k-points, bands at 6 k-points) on 16 vCPUs (Intel Xeon).", "HSE06+SOC single point with band energies (9 atoms, 12 k-points, bands at 1 k-point): 77 s on 16 vCPUs (Intel Xeon).", "Together these used 39 vCPU-minutes."]}}